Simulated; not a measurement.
{"material": "amorphous Si₆₄C₂₆N₁₀ at 2.417 g/cm³", "nominal_atomic_percent": {"C": 26.0, "N": 10.0, "Si": 64.0}, "how_its_cells_were_made": "Learned potentials (NEPs) cooled 6 melts of about 100 atoms (starting temperature 3000 to 3500 K) at 7.7 to 29 K/ps, at the stated density. Of several coolings of each, the amorphous one of lowest energy was annealed by the learned potential PET-MAD. The amorphous ones were 4 from the NEP fitted to PBEsol. VASP, in r²SCAN+rVV10 without spin, then relaxed each glass's atoms at 0 K. Springs hindered gas molecules from forming while it was hot. The density is an input. So fast a quench leaves far more dangling bonds than a real film has, and the composition may really crystallise or unmix.", "cell": "Number 3 of 4. One cell's values scatter about the glass's.", "atoms_in_the_cell": {"C": 26, "N": 10, "Si": 64}, "structure": {"method": "A learned potential's quench, last relaxed in r²SCAN+rVV10 by our DFT code.", "cubic_cell_side_angstrom": 11.562, "positions_angstrom": {"C": [[0.43, 6.93, 3.3], [11.48, 3.1, 7.45], [0.34, 0.24, 3.35], [9.47, 7.59, 5.22], [4.77, 6.62, 7.31], [0.11, 7.52, 7.51], [6.29, 6.74, 9.86], [0.31, 9.0, 10.29], [9.41, 5.51, 7.61], [0.21, 9.38, 5.19], [0.09, 5.67, 9.86], [11.51, 5.31, 5.53], [10.24, 6.97, 0.62], [9.27, 7.61, 9.55], [1.86, 2.99, 9.85], [7.4, 8.1, 7.27], [1.63, 7.15, 0.72], [2.44, 7.19, 5.44], [6.68, 4.24, 8.3], [2.6, 7.73, 9.36], [9.03, 10.66, 4.11], [9.3, 5.32, 3.25], [10.93, 9.41, 2.06], [8.07, 8.32, 2.39], [2.26, 9.44, 2.89], [7.49, 6.19, 0.75]], "N": [[1.98, 5.33, 7.74], [7.28, 5.62, 5.67], [8.94, 9.73, 11.33], [8.75, 4.92, 10.48], [9.89, 9.63, 7.54], [10.76, 4.04, 0.82], [4.01, 4.88, 9.46], [8.91, 2.7, 8.63], [6.08, 3.89, 11.07], [8.13, 3.28, 1.44]], "Si": [[1.35, 2.41, 6.18], [8.85, 6.67, 1.88], [6.11, 0.64, 9.51], [8.24, 4.48, 4.71], [5.09, 2.4, 11.05], [7.21, 2.34, 8.19], [6.51, 2.86, 4.2], [5.92, 7.74, 8.31], [6.77, 1.42, 6.05], [4.6, 3.87, 5.29], [9.68, 3.74, 2.21], [1.47, 5.39, 2.94], [10.84, 10.3, 3.84], [2.96, 8.33, 1.45], [4.4, 6.71, 2.37], [10.55, 6.32, 4.29], [0.93, 10.5, 1.95], [0.04, 7.62, 1.67], [7.52, 10.09, 10.21], [2.46, 3.27, 0.14], [10.46, 1.83, 8.46], [1.1, 8.8, 8.49], [5.77, 8.49, 10.68], [3.6, 2.43, 6.92], [6.9, 9.36, 5.94], [1.67, 0.5, 4.73], [0.21, 2.55, 0.73], [10.48, 5.33, 11.27], [7.51, 4.4, 0.3], [2.69, 5.54, 1.03], [3.36, 5.78, 4.4], [1.38, 10.51, 11.01], [10.64, 8.53, 6.34], [4.92, 0.42, 7.2], [10.26, 4.29, 6.45], [8.31, 8.82, 4.17], [5.94, 5.11, 6.72], [10.12, 8.52, 10.86], [1.42, 8.29, 4.22], [1.04, 4.09, 4.67], [8.36, 6.7, 6.47], [3.63, 3.15, 9.2], [7.99, 6.61, 10.52], [6.97, 1.97, 1.99], [10.25, 11.35, 7.2], [10.52, 6.57, 8.63], [1.2, 7.24, 10.51], [8.38, 11.31, 5.77], [5.7, 4.97, 9.74], [1.14, 6.31, 6.56], [3.55, 10.83, 3.65], [4.62, 10.04, 5.78], [3.89, 7.91, 6.31], [0.61, 1.5, 10.21], [3.43, 9.02, 10.67], [9.08, 9.76, 1.5], [0.96, 4.27, 8.77], [8.65, 0.21, 2.54], [0.89, 10.65, 6.49], [10.71, 1.48, 2.53], [6.46, 7.59, 1.45], [8.56, 8.95, 8.43], [3.34, 6.16, 8.5], [8.51, 4.39, 8.76]]}}, "density": {"method": "It's an input.", "g_per_cm3": 2.42}, "pressure": {"method": "The static pressure at that density, in r²SCAN+rVV10 by our DFT code.", "known_error": "It was within 1.5 GPa of VASP's in 19 films. It depends on the quench, and isn't a prediction of a deposited film's stress.", "gpa": -4.6}, "thermal_conductivity": {"method": "Calculated by the harmonic theory of Allen and Feldman, in r²SCAN+rVV10 without spin, by our plane-wave PAW DFT code. That relaxed the cell's atoms again at its volume, to 0.003 eV/Å, and found its force constants by perturbation theory, at 500 eV and the k-point (¼, ¼, ¼). They were interpolated to 4×4×4 wavevectors. The long-ranged forces of the Born charges are left out in this cell, where the filled and empty levels at that k-point, which may be a defect's, lie within 0.5 eV, and the levels there are smeared by 0.05 eV. A mode's diffusivity sums its couplings to the others by the heat flux, and we gave that sum's delta function a Gaussian's standard deviation of 1.4 meV, which is four spacings of the lower half of the modes. The modes have Bose–Einstein statistics, and the structure is frozen at every temperature. Anharmonicity, the long free paths of sound waves, any electrons' heat and a film's interfaces are left out.", "known_error": "It failed its check, and can read far too low. For 17 films of silicon nitride, silicon and carbon at room temperature, it gave a median 0.7 of the measured value, and 0.4 to 1.0 for eight in ten. It told them apart no better than one constant does. Hydrogenated silicon came out at a third of the measured value, and a bulk diamond-like carbon at under a tenth. Three carbon films read 0.8 to 1.5 at room temperature, and 0.4 to 0.9 at 100 K.", "cautions": ["Some of these results are doubtful; see the notes after them."], "at_300_k_w_per_m_k": 0.772, "along_x_y_and_z_at_300_k_w_per_m_k": [0.792, 0.664, 0.861], "by_temperature_w_per_m_k": {"100 K": 0.367, "150 K": 0.541, "200 K": 0.653, "250 K": 0.724, "300 K": 0.772, "400 K": 0.828, "500 K": 0.859, "600 K": 0.876}, "notes_on_the_results": {"cautions": ["In this cell, halving or doubling the Gaussian changes the value at 100 K by 15%."]}}, "notes_on_the_results": {"remarks": ["2 of the 6 melts ended with crystallites or stacked layers, and are left out."]}, "run_times": ["r²SCAN+rVV10 relaxation, perturbation theory and Allen–Feldman sums in our DFT code (100 atoms): 524 s on 16 vCPUs (AMD EPYC)."]}